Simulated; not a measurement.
{"material": "amorphous Hf₅₇La₄₃ oxynitride with 39% N", "nominal_atomic_percent": {"Hf": 22.86, "La": 17.24, "N": 23.36, "O": 36.54}, "how_its_cells_were_made": "The learned potential PET-MAD-S 1.6 cooled 6 melts of about 100 atoms (starting temperature 4500 K) at 98 to 99 K/ps, with its pressure corrected to DFT's, to 45% of their starting temperature, and then to 300 K in a few ps. VASP, in r²SCAN+rVV10 without spin, then relaxed each glass's atoms and volume at 0 K. Springs kept the hot anions from pairing. So fast a quench leaves more disorder than a real glass has, and the composition may really crystallise or unmix.", "cells": 6, "density": {"method": "The volume that VASP's r²SCAN+rVV10 gave after the learned potential's quench.", "known_error": "It was 4% from the measured density (root mean square) in 45 oxide glasses and dense films.", "g_per_cm3": 8.12}, "thermal_conductivity": {"method": "Calculated by the harmonic theory of Allen and Feldman, in r²SCAN+rVV10 without spin, by our plane-wave PAW DFT code. That relaxed each cell's atoms again at its volume, to 0.003 eV/Å, and found its force constants by perturbation theory, at 500 eV and Γ. They were interpolated to 4×4×4 wavevectors, with the long-ranged forces of the Born charges. A mode's diffusivity sums its couplings to the others by the heat flux, and we gave that sum's delta function a Gaussian's standard deviation of 0.9 to 0.95 meV, which is four spacings of the lower half of the modes. The modes have Bose–Einstein statistics, and the structure is frozen at every temperature. Anharmonicity, the long free paths of sound waves, any electrons' heat and a film's interfaces are left out.", "known_error": "It usually reads low, and it failed its check on films. For about 55 bulk oxide glasses at room temperature, it gave a median 0.8 of the measured value, and 0.65 to 1.1 for eight in ten. About a quarter of those were measured as diffusivities, which we multiplied by our own heat capacities. For 19 oxide and nitride films the median was 0.8 too, but that range was 0.5 to 1.6, and it predicted the changes between one laboratory's films no better than assuming none. In–Zn and In–Ga–Zn oxides read 0.45 to 0.75, and no oxide of Hf or Zr could be checked. Other temperatures are nearly unchecked, and the cold values can be much lower still, as Si₃N₄'s was at 100 K.", "numerical_tests": "In tests on three to fourteen oxide cells each, other k-points, a higher cutoff or HSE06 moved the value at 300 K by under 2%. Twice the atoms moved Al₂O₃'s by 2%, and SiO₂'s by −1 ± 8%. VASP's force constants, with our own sum, agreed within 3% in two cells.", "cautions": ["Some of these results are doubtful; see the notes after them."], "at_300_k_w_per_m_k": 0.736, "its_standard_error_over_the_cells": 0.01, "by_cell_at_300_k_w_per_m_k": {"1": 0.77, "2": 0.704, "3": 0.719, "4": 0.732, "5": 0.741, "6": 0.753}, "thermal_diffusivity_at_300_k_mm2_per_s": 0.336, "by_temperature_w_per_m_k": {"100 K": 0.407, "150 K": 0.534, "200 K": 0.626, "250 K": 0.691, "300 K": 0.736, "400 K": 0.792, "500 K": 0.821, "600 K": 0.839}, "notes_on_the_results": {"cautions": ["In cells 1 and 5, some interpolated modes away from Γ are imaginary, and are left out."]}}, "minimum_thermal_conductivity": {"method": "Cahill and Pohl's formula, for comparison, with the speeds of sound from Voigt's averages of VASP's r²SCAN+rVV10 elastic constants. For those a learned potential proposed how the ions follow a strain.", "known_error": "For about 75 oxides and nitrides, the value at 300 K was a median 1.0 times the measured one, and 0.7 to 1.6 for eight in ten. Such cells' Young's moduli average about a fifth under the measured ones, so the speeds are probably a tenth low.", "longitudinal_and_transverse_speeds_km_per_s": [4.47, 2.27], "at_300_k_w_per_m_k": 0.76, "at_high_temperature_w_per_m_k": 0.82}, "thermodynamics": {"method": "Our harmonic sums over the same r²SCAN+rVV10 modes of our DFT code, at constant volume.", "known_error": "They weren't checked against measurements. They leave out anharmonicity, expansion, the glass transition and the configurational entropy.", "heat_capacity_j_per_g_k": {"100 K": 0.131, "150 K": 0.183, "200 K": 0.222, "250 K": 0.25, "300 K": 0.27, "400 K": 0.295, "500 K": 0.308, "600 K": 0.317}, "vibrational_entropy_at_300_k_j_per_k_and_mole_of_atoms": 23.7, "zero_point_energy_mev_per_atom": 59.0}, "vibrations": {"method": "Our sums over the same harmonic r²SCAN+rVV10 modes and Allen–Feldman diffusivities of our DFT code, with the cells pooled. A participation ratio is 1 where all atoms share a mode's energy equally.", "known_error": "They weren't checked against measurements. In four cells of various glasses, VASP's wavenumbers agreed within about 5 cm⁻¹ (root mean square). So small a cell describes the lowest band poorly, and overstates a localised mode's participation ratio.", "columns": ["per cent of the modes", "their mean diffusivity in mm²/s", "per cent of the conductivity at 300 K", "their mean participation ratio at Γ", "per cent of the infrared intensity at Γ, by the Born charges of every cell"], "by_wavenumber_per_cm": {"0 to 50": [3.1, 0.694, 8.0, 0.21, 0.2], "50 to 100": [11.3, 0.457, 19.0, 0.27, 1.2], "100 to 150": [12.9, 0.384, 18.0, 0.3, 2.6], "150 to 200": [10.7, 0.295, 11.1, 0.33, 4.2], "200 to 250": [7.7, 0.196, 5.1, 0.31, 7.1], "250 to 300": [6.6, 0.229, 4.9, 0.26, 13.1], "300 to 350": [7.1, 0.303, 6.5, 0.28, 18.1], "350 to 400": [7.1, 0.331, 6.7, 0.28, 14.4], "400 to 450": [6.1, 0.333, 5.4, 0.28, 9.4], "450 to 500": [6.2, 0.306, 4.7, 0.26, 8.2], "500 to 550": [5.7, 0.319, 4.1, 0.26, 7.8], "550 to 600": [4.6, 0.315, 3.0, 0.24, 4.8], "600 to 650": [3.4, 0.283, 1.8, 0.22, 3.1], "650 to 700": [2.6, 0.234, 1.0, 0.18, 2.1], "700 to 750": [2.4, 0.155, 0.6, 0.12, 1.6], "750 to 800": [1.6, 0.067, 0.1, 0.06, 0.9], "800 to 850": [0.8, 0.037, 0.0, 0.04, 0.7], "850 to 900": [0.2, 0.032, 0.0, 0.02, 0.3]}}, "dielectric_response": {"method": "Perturbation theory in r²SCAN+rVV10 by our DFT code, on a shifted 2×2×2 mesh, with the ions' part from the harmonic modes at Γ. One soft mode can dominate that part in a cell, so these are medians over every cell.", "known_error": "These weren't themselves checked against measurements. In 356 oxide cells both constants were a median 2% above those of a method in VASP, whose static constant erred by about 25% against measured oxides. That one was 1.6 to 1.8 times too high for five of nine films with much La or Zr, and only 0.4 to 0.6 of the four highest measured constants, those of Nb₂O₅, SrTa₂O₆, LaLuO₃ and a bismuth borate.", "electronic_dielectric_constant": 5.47, "static_dielectric_constant": 25.7, "mean_born_charges_e": {"Hf": 4.49, "La": 4.22, "N": -3.27, "O": -2.72}}, "run_times": ["r²SCAN+rVV10 relaxation, perturbation theory with a field and Allen–Feldman sums in our DFT code, 6 runs (97 to 102 atoms): 809 to 998 s each on 16 vCPUs (AMD EPYC)."]}